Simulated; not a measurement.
{"formula": "Ru2InP", "space_group": "Pmmn", "property": "Mössbauer parameters", "of": {"nucleus": "99Ru"}, "method": {"name": "r²SCAN", "program": "dft", "known_error": "In our tests its isomer shifts missed 11 measured ones by 0.06 mm/s on average, of a range of 1.9."}, "notes": ["The parameters are for atoms at rest. Velocities are for the γ ray of 89.4 keV. The coupling is eQVzz, for the excited level's tabulated quadrupole moment Q of +231 mb (Stone, IAEA, INDC(NDS)-0833, 2021).", "The isomer shift is against Ru metal, from the density at the nucleus by a straight line that is fitted to the measured shifts of 11 sites. Four of those are complex ions, which we calculated in salts of our own choice. We haven't compared this nucleus's calculated couplings with measured ones.", "Spin–orbit coupling is left out, which can move the gradients at and beside In. In our tests it moved some heavy elements' by next to nothing, and Bi's in Bi₂Se₃ by over half."], "values": {"sites": {"Ru": {"isomer_shift_mm_per_s": -0.55, "quadrupole_coupling_mm_per_s": 0.51, "Vzz_1e21_V_per_m2": 6.64, "asymmetry": 0.3, "Vzz_axis": "along a"}}}, "structure": {"origin_choice": 2, "cell": {"a": 3.168, "b": 5.908, "c": 6.806}, "sites": [["Ru", "4e", 0.25, 0.5016, 0.1846], ["In", "2a", 0.25, 0.25, 0.5416], ["P", "2b", 0.25, 0.75, 0.9195]], "relaxed_in": "r²SCAN", "starting_structure": "a guess, made by putting other elements into another crystal's structure, and relaxing or resizing it with learned potentials"}, "ground_state": {"method": "r²SCAN", "program": "dft", "energy_above_hull_meV_per_atom": 0, "magnetic_order": "none"}, "notes_on_the_results": {"notes": ["By Löwdin's projections, Ru's d orbitals hold 7.52 electrons, and dxy + dx²−y² − (dxz + dyz)/2 − dz² is +0.07, with z along the axis of Vzz. These counts move charge from anions to cations, so they compare only between sites with like neighbours, and to about 0.03 electron. A positive imbalance makes Vzz more positive, but uneven p orbitals, which aren't counted, often outweigh it."]}, "run_times": {"this_property": ["r²SCAN single point with electric field gradients, 2 runs (8 atoms): 12 s (1,456 k-points) and 20 s (3,040 k-points) on 16 vCPUs (AMD EPYC).", "r²SCAN single point (8 atoms, 660 k-points): 24 s on 4 vCPUs (AMD EPYC).", "Together these used 10 vCPU-minutes."]}}